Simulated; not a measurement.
{"formula": "Li2Pb3PuS6", "space_group": "C2/m", "property": "refractive index and optical absorption", "method": {"name": "r²SCAN by independent particles, moved to HSE06's gap, without excitons, local fields, phonons or spin–orbit coupling", "program": "dft", "known_error": "We have no test on magnets, and in our tests on 54 other crystals with direct gaps over 1.2 eV, it missed the refractive index measured below the gap by 3% on average."}, "notes": ["Spin–orbit coupling, which is left out, splits a partly filled f shell, and may change the gap and this spectrum markedly.", "The onsets share the error of HSE06's gap. We have no test on such magnets, and in our tests on four magnetic dioxides of actinides HSE06 missed the measured gap by 0.3 eV on average.", "The remaining notes are on the crystal's structure and ground state.", "A partly filled 5f shell has several states in r²SCAN, and a calculation can end in one that is up to 0.1 eV per atom above the lowest, with another gap and another ranking of the magnetic orders.", "r²SCAN puts the filled 5f levels of plutonium too high and the empty ones too low, so the real gap may be much wider than r²SCAN's.", "With spin–orbit coupling a gap in r²SCAN is usually too narrow, so it needn't be nearer the real one than the gap without.", "r²SCAN can choose the wrong magnetic order, or give one to a crystal that really has none."], "caution": "Some of these results are doubtful; see the notes after them.", "values": {"refractive_index_at_long_wavelengths": 2.88, "electronic_permittivity": 8.32, "refractive_index_at_589_nm": 3.02, "refractive_index_at_589_nm_by_polarisation": {"nearly perpendicular to the bc plane": 2.92, "along b": 3.03, "at 3° from c": 3.12}, "birefringence_at_long_wavelengths": 0.159, "birefringence_at_589_nm": 0.196, "abbe_number": null, "onset_of_direct_absorption_at_1_per_μm_eV": 1.44, "onset_above_band_gap_eV": 0.25, "onset_of_direct_absorption_at_10_per_μm_eV": 2.01, "direct_absorption_at_589_nm_per_μm": 13, "efficiency_of_an_ideal_solar_cell_0.5_μm_thick_by_direct_absorption_percent": 25.9}, "structure": {"cell": {"a": 6.966, "b": 12.066, "c": 7.073, "beta": 107.81}, "sites": [["Li", "4g", 0, 0.1825, 0], ["Pb", "2c", 0, 0, 0.5], ["Pb", "4h", 0, 0.333, 0.5], ["Pu", "2b", 0, 0.5, 0], ["S", "4i", 0.2627, 0, 0.2426], ["S", "8j", 0.239, 0.3407, 0.2176]], "relaxed_in": "r²SCAN", "starting_structure": "a calculated one from the Alexandria database"}, "ground_state": {"method": "r²SCAN", "program": "dft", "energy_above_hull_meV_per_atom": 22, "magnetic_order": "antiferromagnetic", "kind_of_order_is_decided_in_this_method": false}, "notes_on_the_results": {"notes": ["Every transition is moved up by 0.72 eV, which makes the least direct gap 1.36 eV, as in HSE06. The band gap in HSE06 is 1.20 eV, and without phonons nothing is absorbed between the two.", "The transition across r²SCAN's least direct gap is forbidden or nearly so: its Kane energy 2|p|²/m is under 0.01 eV. The first transition at that point whose mean Kane energy is 1 eV or more lies 2.01 eV higher.", "The polarisations' onsets lie close together: their spread, from where one reaches 1 per μm to where all do, is 0.03 eV.", "Up to 8 eV, the mean ε₂, smoothed by 0.1 eV, has peaks of 3.4 at 2.1 eV, 3.3 at 3.1 eV and 16 at 5.3 eV.", "Light of 589 nm lies above the direct gap, so the index there is the real part of a complex one, which we haven't tested and which can change fast with the wavelength. The mean index doesn't rise from 656 nm to 486, where it is 3.18 and 2.93, so it has no Abbe number.", "Sunlight (AM1.5G) offers 40.1 mA/cm² above the band gap of 1.20 eV, of which a film 500 nm thick on a mirror, with no reflection at its front, absorbs 31.3 by direct transitions. With only the radiative loss of a perfect absorber with that gap, a film's efficiency would be 25.9%. That is as uncertain as the absorption near the edge.", "The shift exceeds the gap that it corrects, so the strength of the absorption near the edge is uncertain. Where that absorption is strong, the index is uncertain too, even at long wavelengths. In a magnet one shift for all transitions is crude, and those within an ion's own shell, which colour many such crystals, are missing. With Pb and Pu, spin–orbit coupling could lower the edge by anything from almost nothing to about 1.2 eV, and no value from this spectrum is corrected for that. If p, d or f levels of Pb and Pu form a band edge, spin–orbit coupling mixes them, which can brighten a weak or forbidden transition, though not one that parity forbids. r²SCAN misplaces the f levels of Pu, so the transitions from or to them are unreliable.", "The remaining notes are on the crystal's structure and ground state.", "The ground state's moments on plutonium are the spins alone, without the orbital moments that spin–orbit coupling brings. The real moments on plutonium, and their order, may be quite different, or they may vanish.", "The magnetic order is undecided, since the states that were compared may fill their orbitals differently."]}, "run_times": {"this_property": ["HSE06 single point with band energies (24 atoms, 12 k-points, bands at 4 k-points, spin-polarised): 17 min on 16 vCPUs (Intel Xeon).", "HSE06 single point with band energies (24 atoms, 12 k-points, bands at 4 k-points, spin-polarised): 18 min on 32 vCPUs (Intel Xeon).", "PBEsol+U single point, 2 runs (24 atoms, 9 k-points, spin-polarised): 32 to 70 s each on 4 vCPUs (Intel Xeon).", "PBEsol+U single point (24 atoms, 9 k-points, spin-polarised): 46 s on 16 vCPUs (Intel Xeon).", "PBEsol+U search for the lowest filling of the orbitals (24 atoms, 9 k-points, spin-polarised, light settings): 6.4 min on 4 vCPUs (Intel Xeon).", "r²SCAN single point with independent-particle optics, 2 runs (24 atoms, 75 k-points, spin-polarised): 5.7 min (1 k-point for the optics, 59 empty bands) and 47 min (129 empty bands, k·p interpolation between the k-points) on 16 vCPUs (Intel Xeon).", "Together these used 29 vCPU-hours."]}}